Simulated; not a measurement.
{"series": "AlN with 8 X on cation sites and 8 Ti on cation sites, in a cell of 48 formula units, as a film at +3% strain", "what_changes": "the element X", "about": "These values are gathered from the members' own records, and the series may have further members that aren't given here. A pair of members is compared in the methods that have both. The methods disagree on it if two put it in opposite orders, each by more than any stated margin, and it's otherwise too close to tell if one is within that margin. Signs are counted likewise. A percentage is null where the mean size is within the margin. Agreement between methods doesn't show that they're right.", "quantities": [{"quantity": "the wurtzite phase's gap, in eV", "methods_and_checks": ["DFT, from structures that the learned potential PET-MAD proposed. Each semilocal functional has its own relaxations, and any other method is a single point on those of r²SCAN+rVV10. A film is a bulk cell, strained from its own composition's stress-free wurtzite phase. The gap counts a defect's level. The nearest checks against measurements follow. The HSE06 gap, against AlScN, AlBN, AlYN and ZnMgO films: 12% off on 13 values (mark 10%); the changes are 39% off; 7 of 8 go the right way. This missed our marks."], "members": [{"member": "Mg", "r²SCAN+rVV10": 1.74, "r²SCAN": 1.76, "PBEsol": 1.48, "LDA": 1.43, "HSE06": 2.67}, {"member": "Ca", "r²SCAN+rVV10": 1.6, "r²SCAN": 1.61, "PBEsol": 1.36, "LDA": 1.32, "HSE06": 2.49}, {"member": "Zn", "r²SCAN+rVV10": 1.55, "r²SCAN": 1.57, "PBEsol": 1.32, "LDA": 1.26, "HSE06": 2.51}], "agreement": {"margin": 0.03, "all methods": {"on_each_member's_sign": {"agree": 3, "disagree": 0}, "on_each_pair's_order": {"agree": 2, "disagree": 0, "too_close_to_tell": 1}}, "r²SCAN against r²SCAN+rVV10": {"on_each_member's_sign": {"agree": 3, "disagree": 0}, "on_each_pair's_order": {"agree": 3, "disagree": 0}, "mean_difference": 0.0167, "mean_absolute_difference_as_percent_of_the_mean_size": 1.0, "mean_absolute_difference_in_changes_between_members_as_percent_of_their_mean_size": 5.3}, "PBEsol against r²SCAN+rVV10": {"on_each_member's_sign": {"agree": 3, "disagree": 0}, "on_each_pair's_order": {"agree": 3, "disagree": 0}, "mean_difference": -0.243, "mean_absolute_difference_as_percent_of_the_mean_size": 14.9, "mean_absolute_difference_in_changes_between_members_as_percent_of_their_mean_size": 15.8}, "LDA against r²SCAN+rVV10": {"on_each_member's_sign": {"agree": 3, "disagree": 0}, "on_each_pair's_order": {"agree": 3, "disagree": 0}, "mean_difference": -0.293, "mean_absolute_difference_as_percent_of_the_mean_size": 18.0, "mean_absolute_difference_in_changes_between_members_as_percent_of_their_mean_size": 15.8}, "HSE06 against r²SCAN+rVV10": {"on_each_member's_sign": {"agree": 3, "disagree": 0}, "on_each_pair's_order": {"agree": 2, "disagree": 0, "too_close_to_tell": 1}, "mean_difference": 0.927, "mean_absolute_difference_as_percent_of_the_mean_size": 56.9, "mean_absolute_difference_in_changes_between_members_as_percent_of_their_mean_size": 36.8}}}, {"quantity": "the barrier to uniform reversal by the layered hexagonal structure, in meV per formula unit", "methods_and_checks": ["DFT, from structures that the learned potential PET-MAD proposed. Each semilocal functional has its own relaxations, and any other method is a single point on those of r²SCAN+rVV10. A film is a bulk cell, strained from its own composition's stress-free wurtzite phase. A barrier is its top over the starting state, so it leaves out the larger climb from any lower structure on the way. Barriers have no measured values. The nearest checks against measurements follow, for r²SCAN+rVV10. The steepest slope of a uniform reversal's energy against its polarisation, in stress-free cells, against alloy films' coercive fields: 4.0 times as large on 9 values (mark 50%). This missed our marks. In clamped AlScN it's 6 times. Films switch by nuclei and moving walls. That slope's relative changes, against those of coercive fields: the changes are 39% off; 12 of 14 go the right way. This met our marks."], "members": [{"member": "Mg", "r²SCAN+rVV10": 68.3, "r²SCAN": 78.6, "PBEsol": 44.9, "LDA": 34.6, "HSE06": 71.3}, {"member": "Ca", "r²SCAN+rVV10": 160.9, "r²SCAN": 171.8, "PBEsol": 123.3, "LDA": 114.0, "HSE06": 165.4}, {"member": "Zn", "r²SCAN+rVV10": 142.1, "r²SCAN": 152.0, "PBEsol": 115.0, "LDA": 110.1, "HSE06": 148.5}], "agreement": {"margin": 2.0, "all methods": {"on_each_member's_sign": {"agree": 3, "disagree": 0}, "on_each_pair's_order": {"agree": 3, "disagree": 0}}, "r²SCAN against r²SCAN+rVV10": {"on_each_member's_sign": {"agree": 3, "disagree": 0}, "on_each_pair's_order": {"agree": 3, "disagree": 0}, "mean_difference": 10.4, "mean_absolute_difference_as_percent_of_the_mean_size": 8.4, "mean_absolute_difference_in_changes_between_members_as_percent_of_their_mean_size": 1.1}, "PBEsol against r²SCAN+rVV10": {"on_each_member's_sign": {"agree": 3, "disagree": 0}, "on_each_pair's_order": {"agree": 3, "disagree": 0}, "mean_difference": -29.4, "mean_absolute_difference_as_percent_of_the_mean_size": 23.7, "mean_absolute_difference_in_changes_between_members_as_percent_of_their_mean_size": 15.3}, "LDA against r²SCAN+rVV10": {"on_each_member's_sign": {"agree": 3, "disagree": 0}, "on_each_pair's_order": {"agree": 3, "disagree": 0}, "mean_difference": -37.5, "mean_absolute_difference_as_percent_of_the_mean_size": 30.3, "mean_absolute_difference_in_changes_between_members_as_percent_of_their_mean_size": 16.1}, "HSE06 against r²SCAN+rVV10": {"on_each_member's_sign": {"agree": 3, "disagree": 0}, "on_each_pair's_order": {"agree": 3, "disagree": 0}, "mean_difference": 4.63, "mean_absolute_difference_as_percent_of_the_mean_size": 3.7, "mean_absolute_difference_in_changes_between_members_as_percent_of_their_mean_size": 3.7}}}, {"quantity": "the barrier on the lowest free path found, in meV per formula unit", "methods_and_checks": ["DFT, from structures that the learned potential PET-MAD proposed. Each semilocal functional has its own relaxations, and any other method is a single point on those of r²SCAN+rVV10. A film is a bulk cell, strained from its own composition's stress-free wurtzite phase. A barrier is its top over the starting state, so it leaves out the larger climb from any lower structure on the way. On a free path the rows of atoms needn't reverse in step, so its barrier depends on the cell's size. The main method is r²SCAN+rVV10. The other methods have only the saddle that is highest in the main one. Barriers have no measured values. The nearest checks against measurements follow, for r²SCAN+rVV10. The steepest slope of a uniform reversal's energy against its polarisation, in stress-free cells, against alloy films' coercive fields: 4.0 times as large on 9 values (mark 50%). This missed our marks. In clamped AlScN it's 6 times. Films switch by nuclei and moving walls. That slope's relative changes, against those of coercive fields: the changes are 39% off; 12 of 14 go the right way. This met our marks."], "members": [{"member": "Mg", "note": "Its own record lists a doubt. In PBEsol no saddle was found near the free path's top, so it has no value there.", "r²SCAN+rVV10": 55.0, "r²SCAN": 55.5, "LDA": 37.3, "HSE06": 54.5}, {"member": "Ca", "r²SCAN+rVV10": 38.4, "r²SCAN": 38.0, "PBEsol": 36.2, "LDA": 35.9, "HSE06": 38.0}, {"member": "Zn", "r²SCAN+rVV10": 66.6, "r²SCAN": 65.0, "PBEsol": 62.0, "LDA": 63.6, "HSE06": 65.0}], "agreement": {"margin": 2.0, "all methods": {"on_each_member's_sign": {"agree": 3, "disagree": 0}, "on_each_pair's_order": {"agree": 2, "disagree": 0, "too_close_to_tell": 1}}, "r²SCAN against r²SCAN+rVV10": {"on_each_member's_sign": {"agree": 3, "disagree": 0}, "on_each_pair's_order": {"agree": 3, "disagree": 0}, "mean_difference": -0.5, "mean_absolute_difference_as_percent_of_the_mean_size": 1.6, "mean_absolute_difference_in_changes_between_members_as_percent_of_their_mean_size": 7.4}, "LDA against r²SCAN+rVV10": {"on_each_member's_sign": {"agree": 3, "disagree": 0}, "on_each_pair's_order": {"agree": 2, "disagree": 0, "too_close_to_tell": 1}, "mean_difference": -7.73, "mean_absolute_difference_as_percent_of_the_mean_size": 14.5, "mean_absolute_difference_in_changes_between_members_as_percent_of_their_mean_size": 53.9}, "HSE06 against r²SCAN+rVV10": {"on_each_member's_sign": {"agree": 3, "disagree": 0}, "on_each_pair's_order": {"agree": 3, "disagree": 0}, "mean_difference": -0.833, "mean_absolute_difference_as_percent_of_the_mean_size": 1.6, "mean_absolute_difference_in_changes_between_members_as_percent_of_their_mean_size": 4.3}, "PBEsol against r²SCAN+rVV10": {"on_each_member's_sign": {"agree": 2, "disagree": 0}, "on_each_pair's_order": {"agree": 1, "disagree": 0}, "mean_difference": -3.4, "mean_absolute_difference_as_percent_of_the_mean_size": 6.5, "mean_absolute_difference_in_changes_between_members_as_percent_of_their_mean_size": 8.5}}}, {"quantity": "the polarisation that reverses by the layered hexagonal structure, in μC/cm²", "methods_and_checks": ["DFT, from structures that the learned potential PET-MAD proposed. Each semilocal functional has its own relaxations, and any other method is a single point on those of r²SCAN+rVV10. A film is a bulk cell, strained from its own composition's stress-free wurtzite phase. The nearest checks against measurements follow, for r²SCAN+rVV10. The polarisation, against the remanent one of AlScN, AlBN, AlYN, AlGdN, GaScN and ZnMgO films: 7% off on 15 values (mark 10%); the changes are 37% off; 6 of 6 go the right way. This met our marks."], "members": [{"member": "Mg", "r²SCAN+rVV10": 105.5, "r²SCAN": 106.6, "PBEsol": 102.4, "LDA": 101.7}, {"member": "Ca", "r²SCAN+rVV10": 103.0, "r²SCAN": 103.7, "PBEsol": 100.4, "LDA": 100.4}, {"member": "Zn", "r²SCAN+rVV10": 113.0, "r²SCAN": 113.6, "PBEsol": 111.1}], "agreement": {"margin": 0.3, "all methods": {"on_each_member's_sign": {"agree": 3, "disagree": 0}, "on_each_pair's_order": {"agree": 3, "disagree": 0}}, "r²SCAN against r²SCAN+rVV10": {"on_each_member's_sign": {"agree": 3, "disagree": 0}, "on_each_pair's_order": {"agree": 3, "disagree": 0}, "mean_difference": 0.8, "mean_absolute_difference_as_percent_of_the_mean_size": 0.7, "mean_absolute_difference_in_changes_between_members_as_percent_of_their_mean_size": 5.0}, "PBEsol against r²SCAN+rVV10": {"on_each_member's_sign": {"agree": 3, "disagree": 0}, "on_each_pair's_order": {"agree": 3, "disagree": 0}, "mean_difference": -2.53, "mean_absolute_difference_as_percent_of_the_mean_size": 2.4, "mean_absolute_difference_in_changes_between_members_as_percent_of_their_mean_size": 12.0}, "LDA against r²SCAN+rVV10": {"on_each_member's_sign": {"agree": 2, "disagree": 0}, "on_each_pair's_order": {"agree": 1, "disagree": 0}, "mean_difference": -3.2, "mean_absolute_difference_as_percent_of_the_mean_size": 3.1, "mean_absolute_difference_in_changes_between_members_as_percent_of_their_mean_size": 48.0}}}]}